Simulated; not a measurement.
{"material": "amorphous Zr₀.₈P₀.₂O₁.₂₈N₀.₅₅ on GaN", "family": "amorphous insulators on GaN and silicon carbide", "design": {"channel": "GaN", "host": "Zr", "guest": "P", "share": 0.2, "nitrogen": 0.3}, "what": "one periodic stack of amorphous Zr₀.₈P₀.₂O₁.₂₈N₀.₅₅ and GaN(0001), with two interfaces", "formula": "Ga120Zr32H18N144O57P8", "method": "Quenched from the melt with the learned potential PET-MAD, and partly relaxed in r²SCAN with the channel's inner planes held. The barriers use this stack's line-up, HSE06 edges for the channel, and dielectric-dependent PBE0 edges for the vibrating glass. The channel is two mirrored halves, whose backs are capped with hydrogen and face each other across a gap.", "check_against_measurements": {"summary": "Barriers for holes were compared with 18 photoemission values from three groups, mostly of simple oxides on GaN. A change of insulator within one group's values was 0.63 eV off, against 1.03 eV for predicting no change, but among the metal oxides alone it was hardly better than predicting no change. Barriers for electrons failed the same check (1.6 eV off, no better than no change), and oxynitrides, the interface's own dipole and the other properties are unchecked.", "properties": {"barrier for holes": {"bar": "missed, with an error in a change of 0.63 eV, where 0.5 was allowed and predicting no change gives 1.03", "least_change_taken_as_resolved": "0.65 eV"}}, "failed": {"barrier for electrons": "an error in a change of 1.63 eV, against a bar of 0.50 and 1.60 for predicting no change"}}, "known_limit": "Against 12 measured cases on GaN and SiC, ten of this method's conduction edges were within about 0.8 eV, as often high as low. MgO's was about 3 eV too low, and that of an oxide of Al and Ti 1.5 eV too high. So a change in the barrier for electrons between insulators was no better than predicting none.", "caveats": ["By our own rule, a cell is partly crystallised if its cations' strongest Bragg peak is over half a perfect crystal's. Glassy ones have 0.15 to 0.4 of it, and some lie between.", "The hybrid's gaps of these glasses can miss those of real films by about 2 eV either way. Silica's is 9.9 eV against a measured 8.9 (Afanas'ev and Stesmans, 2000), and MgO's barriers on GaN are 2.3 eV for holes and 0.1 for electrons, against a measured 1.2 and 2.8 (Supardan and colleagues, 2019)."], "against_photoemission": "This very pair wasn't compared. In the check's ZrO₂ on GaN, the insulator's conduction edge over the channel's valence edge is 0.32 eV below one group's measured value, and the barrier for holes is 0.75 eV above one group's measured value. Nitrogen moves the valence edge, and this design may miss by another amount.", "quench_ps": 13.8, "partly_crystallised": false, "strongest_bragg_peak_of_the_cations": 0.262, "barriers_ev": {"electrons": 0.874, "holes": 0.406}, "r2scan_gap_at_one_k_point_ev": 1.676, "largest_force_left_ev_angstrom": 0.514, "structure_from_learned_potential": {"lattice_angstrom": [[9.567, 5.524, 0.0], [-9.567, 5.524, 0.0], [0.0, 0.0, 45.508]], "sites_fractional": [["Ga", 0.0056, 0.5034, 0.6167], ["Ga", 0.1713, 0.8359, 0.6187], ["Ga", 0.0004, 0.9966, 0.618], ["Ga", 0.1661, 0.3295, 0.6159], ["Ga", 0.3345, 0.6652, 0.6158], ["Ga", 0.3358, 0.1629, 0.617], ["Ga", 0.4967, 0.4989, 0.6205], ["Ga", 0.6718, 0.8354, 0.6161], ["Ga", 0.5015, 0.9954, 0.6207], ["Ga", 0.6659, 0.3282, 0.6106], ["Ga", 0.8332, 0.666, 0.6093], ["Ga", 0.8346, 0.1623, 0.6132], ["N", 0.1708, 0.6702, 0.6022], ["N", 0.3374, 0.9984, 0.6022], ["N", 0.1677, 0.1614, 0.603], ["N", 0.3346, 0.4975, 0.6027], ["N", 0.5035, 0.833, 0.6031], ["N", 0.5017, 0.3362, 0.6033], ["N", 0.6636, 0.6617, 0.6029], ["N", 0.8379, 0.9949, 0.6005], ["N", 0.664, 0.1621, 0.6023], ["N", 0.8334, 0.4972, 0.6026], ["N", 0.0025, 0.8307, 0.6028], ["N", 0.0003, 0.3347, 0.6024], ["Ga", 0.1681, 0.6685, 0.5597], ["Ga", 0.3344, 0.9996, 0.5601], ["Ga", 0.1667, 0.1654, 0.5599], ["Ga", 0.3337, 0.4999, 0.5598], ["Ga", 0.5002, 0.8342, 0.5601], ["Ga", 0.4982, 0.3338, 0.5594], ["Ga", 0.6639, 0.6658, 0.5592], ["Ga", 0.8342, 0.9983, 0.5587], ["Ga", 0.6648, 0.1635, 0.5589], ["Ga", 0.8346, 0.4993, 0.5581], ["Ga", 0.0032, 0.8357, 0.5592], ["Ga", 0.0007, 0.334, 0.5594], ["N", 0.0, 0.5, 0.5454], ["N", 0.1667, 0.8333, 0.5454], ["N", 0.0, 0.0, 0.5454], ["N", 0.1667, 0.3333, 0.5454], ["N", 0.3333, 0.6667, 0.5454], ["N", 0.3333, 0.1667, 0.5454], ["N", 0.5, 0.5, 0.5454], ["N", 0.6667, 0.8333, 0.5454], ["N", 0.5, 0.0, 0.5454], ["N", 0.6667, 0.3333, 0.5454], ["N", 0.8333, 0.6667, 0.5454], ["N", 0.8333, 0.1667, 0.5454], ["Ga", 0.0, 0.5, 0.5024], ["Ga", 0.1667, 0.8333, 0.5024], ["Ga", 0.0, 0.0, 0.5024], ["Ga", 0.1667, 0.3333, 0.5024], ["Ga", 0.3333, 0.6667, 0.5024], ["Ga", 0.3333, 0.1667, 0.5024], ["Ga", 0.5, 0.5, 0.5024], ["Ga", 0.6667, 0.8333, 0.5024], ["Ga", 0.5, 0.0, 0.5024], ["Ga", 0.6667, 0.3333, 0.5024], ["Ga", 0.8333, 0.6667, 0.5024], ["Ga", 0.8333, 0.1667, 0.5024], ["N", 0.1667, 0.6667, 0.4883], ["N", 0.3333, 1.0, 0.4883], ["N", 0.1667, 0.1667, 0.4883], ["N", 0.3333, 0.5, 0.4883], ["N", 0.5, 0.8333, 0.4883], ["N", 0.5, 0.3333, 0.4883], ["N", 0.6667, 0.6667, 0.4883], ["N", 0.8333, 1.0, 0.4883], ["N", 0.6667, 0.1667, 0.4883], ["N", 0.8333, 0.5, 0.4883], ["N", 0.0, 0.8333, 0.4883], ["N", 1.0, 0.3333, 0.4883], ["Ga", 0.1667, 0.6667, 0.4453], ["Ga", 0.3333, 1.0, 0.4453], ["Ga", 0.1667, 0.1667, 0.4453], ["Ga", 0.3333, 0.5, 0.4453], ["Ga", 0.5, 0.8333, 0.4453], ["Ga", 0.5, 0.3333, 0.4453], ["Ga", 0.6667, 0.6667, 0.4453], ["Ga", 0.8333, 1.0, 0.4453], ["Ga", 0.6667, 0.1667, 0.4453], ["Ga", 0.8333, 0.5, 0.4453], ["Ga", 0.0, 0.8333, 0.4453], ["Ga", 1.0, 0.3333, 0.4453], ["N", 0.0, 0.5, 0.4313], ["N", 0.1667, 0.8333, 0.4313], ["N", 0.0, 0.0, 0.4313], ["N", 0.1667, 0.3333, 0.4313], ["N", 0.3333, 0.6667, 0.4313], ["N", 0.3333, 0.1667, 0.4313], ["N", 0.5, 0.5, 0.4313], ["N", 0.6667, 0.8333, 0.4313], ["N", 0.5, 0.0, 0.4313], ["N", 0.6667, 0.3333, 0.4313], ["N", 0.8333, 0.6667, 0.4313], ["N", 0.8333, 0.1667, 0.4313], ["Ga", 0.0, 0.5, 0.3883], ["Ga", 0.1667, 0.8333, 0.3883], ["Ga", 0.0, 0.0, 0.3883], ["Ga", 0.1667, 0.3333, 0.3883], ["Ga", 0.3333, 0.6667, 0.3883], ["Ga", 0.3333, 0.1667, 0.3883], ["Ga", 0.5, 0.5, 0.3883], ["Ga", 0.6667, 0.8333, 0.3883], ["Ga", 0.5, 0.0, 0.3883], ["Ga", 0.6667, 0.3333, 0.3883], ["Ga", 0.8333, 0.6667, 0.3883], ["Ga", 0.8333, 0.1667, 0.3883], ["N", 0.1667, 0.6667, 0.3742], ["N", 0.3333, 1.0, 0.3742], ["N", 0.1667, 0.1667, 0.3742], ["N", 0.3333, 0.5, 0.3742], ["N", 0.5, 0.8333, 0.3742], ["N", 0.5, 0.3333, 0.3742], ["N", 0.6667, 0.6667, 0.3742], ["N", 0.8333, 1.0, 0.3742], ["N", 0.6667, 0.1667, 0.3742], ["N", 0.8333, 0.5, 0.3742], ["N", 0.0, 0.8333, 0.3742], ["N", 1.0, 0.3333, 0.3742], ["H", 0.3333, 1.0, 0.3518], ["H", 0.1667, 0.1667, 0.3518], ["H", 0.3333, 0.5, 0.3518], ["H", 0.5, 0.8333, 0.3518], ["H", 0.6667, 0.6667, 0.3518], ["H", 0.6667, 0.1667, 0.3518], ["H", 0.8333, 0.5, 0.3518], ["H", 0.0, 0.8333, 0.3518], ["H", 1.0, 0.3333, 0.3518], ["Ga", 0.9976, 0.5046, 0.9985], ["Ga", 0.1638, 0.8373, 0.9998], ["Ga", 0.9966, 0.0022, 0.0007], ["Ga", 0.1678, 0.3368, 0.9991], ["Ga", 0.3307, 0.6738, 0.9994], ["Ga", 0.3353, 0.1669, 0.0003], ["Ga", 0.4986, 0.5032, 0.9999], ["Ga", 0.6645, 0.8374, 0.9994], ["Ga", 0.5038, 0.0059, 0.0013], ["Ga", 0.6657, 0.336, 0.9972], ["Ga", 0.8294, 0.6675, 0.9983], ["Ga", 0.8349, 0.1729, 0.0013], ["N", 0.1627, 0.6699, 0.0137], ["N", 0.3325, 0.0003, 0.0138], ["N", 0.1673, 0.1678, 0.0134], ["N", 0.3321, 0.5064, 0.0135], ["N", 0.499, 0.8365, 0.0144], ["N", 0.5004, 0.3353, 0.0137], ["N", 0.666, 0.6709, 0.0137], ["N", 0.8311, 0.0033, 0.0145], ["N", 0.6691, 0.1742, 0.0143], ["N", 0.8304, 0.5018, 0.0128], ["N", 0.9957, 0.834, 0.0136], ["N", 0.0026, 0.3403, 0.0139], ["Ga", 0.166, 0.6667, 0.0567], ["Ga", 0.333, 0.9998, 0.0571], ["Ga", 0.167, 0.167, 0.0568], ["Ga", 0.3333, 0.5011, 0.0566], ["Ga", 0.5, 0.8332, 0.0571], ["Ga", 0.5009, 0.3338, 0.0567], ["Ga", 0.667, 0.6673, 0.0566], ["Ga", 0.8327, 0.0001, 0.0572], ["Ga", 0.6674, 0.1685, 0.0571], ["Ga", 0.8327, 0.5, 0.0562], ["Ga", 0.999, 0.8327, 0.0568], ["Ga", 0.0009, 0.3349, 0.0568], ["N", 0.0, 0.5, 0.0711], ["N", 0.1667, 0.8333, 0.0711], ["N", 0.0, 0.0, 0.0711], ["N", 0.1667, 0.3333, 0.0711], ["N", 0.3333, 0.6667, 0.0711], ["N", 0.3333, 0.1667, 0.0711], ["N", 0.5, 0.5, 0.0711], ["N", 0.6667, 0.8333, 0.0711], ["N", 0.5, 0.0, 0.0711], ["N", 0.6667, 0.3333, 0.0711], ["N", 0.8333, 0.6667, 0.0711], ["N", 0.8333, 0.1667, 0.0711], ["Ga", 0.0, 0.5, 0.1141], ["Ga", 0.1667, 0.8333, 0.1141], ["Ga", 0.0, 0.0, 0.1141], ["Ga", 0.1667, 0.3333, 0.1141], ["Ga", 0.3333, 0.6667, 0.1141], ["Ga", 0.3333, 0.1667, 0.1141], ["Ga", 0.5, 0.5, 0.1141], ["Ga", 0.6667, 0.8333, 0.1141], ["Ga", 0.5, 0.0, 0.1141], ["Ga", 0.6667, 0.3333, 0.1141], ["Ga", 0.8333, 0.6667, 0.1141], ["Ga", 0.8333, 0.1667, 0.1141], ["N", 0.1667, 0.6667, 0.1282], ["N", 0.3333, 1.0, 0.1282], ["N", 0.1667, 0.1667, 0.1282], ["N", 0.3333, 0.5, 0.1282], ["N", 0.5, 0.8333, 0.1282], ["N", 0.5, 0.3333, 0.1282], ["N", 0.6667, 0.6667, 0.1282], ["N", 0.8333, 1.0, 0.1282], ["N", 0.6667, 0.1667, 0.1282], ["N", 0.8333, 0.5, 0.1282], ["N", 0.0, 0.8333, 0.1282], ["N", 1.0, 0.3333, 0.1282], ["Ga", 0.1667, 0.6667, 0.1712], ["Ga", 0.3333, 1.0, 0.1712], ["Ga", 0.1667, 0.1667, 0.1712], ["Ga", 0.3333, 0.5, 0.1712], ["Ga", 0.5, 0.8333, 0.1712], ["Ga", 0.5, 0.3333, 0.1712], ["Ga", 0.6667, 0.6667, 0.1712], ["Ga", 0.8333, 1.0, 0.1712], ["Ga", 0.6667, 0.1667, 0.1712], ["Ga", 0.8333, 0.5, 0.1712], ["Ga", 0.0, 0.8333, 0.1712], ["Ga", 1.0, 0.3333, 0.1712], ["N", 0.0, 0.5, 0.1853], ["N", 0.1667, 0.8333, 0.1853], ["N", 0.0, 0.0, 0.1853], ["N", 0.1667, 0.3333, 0.1853], ["N", 0.3333, 0.6667, 0.1853], ["N", 0.3333, 0.1667, 0.1853], ["N", 0.5, 0.5, 0.1853], ["N", 0.6667, 0.8333, 0.1853], ["N", 0.5, 0.0, 0.1853], ["N", 0.6667, 0.3333, 0.1853], ["N", 0.8333, 0.6667, 0.1853], ["N", 0.8333, 0.1667, 0.1853], ["Ga", 0.0, 0.5, 0.2283], ["Ga", 0.1667, 0.8333, 0.2283], ["Ga", 0.0, 0.0, 0.2283], ["Ga", 0.1667, 0.3333, 0.2283], ["Ga", 0.3333, 0.6667, 0.2283], ["Ga", 0.3333, 0.1667, 0.2283], ["Ga", 0.5, 0.5, 0.2283], ["Ga", 0.6667, 0.8333, 0.2283], ["Ga", 0.5, 0.0, 0.2283], ["Ga", 0.6667, 0.3333, 0.2283], ["Ga", 0.8333, 0.6667, 0.2283], ["Ga", 0.8333, 0.1667, 0.2283], ["N", 0.1667, 0.6667, 0.2423], ["N", 0.3333, 1.0, 0.2423], ["N", 0.1667, 0.1667, 0.2423], ["N", 0.3333, 0.5, 0.2423], ["N", 0.5, 0.8333, 0.2423], ["N", 0.5, 0.3333, 0.2423], ["N", 0.6667, 0.6667, 0.2423], ["N", 0.8333, 1.0, 0.2423], ["N", 0.6667, 0.1667, 0.2423], ["N", 0.8333, 0.5, 0.2423], ["N", 0.0, 0.8333, 0.2423], ["N", 1.0, 0.3333, 0.2423], ["H", 0.3333, 1.0, 0.2648], ["H", 0.1667, 0.1667, 0.2648], ["H", 0.3333, 0.5, 0.2648], ["H", 0.5, 0.8333, 0.2648], ["H", 0.6667, 0.6667, 0.2648], ["H", 0.6667, 0.1667, 0.2648], ["H", 0.8333, 0.5, 0.2648], ["H", 0.0, 0.8333, 0.2648], ["H", 1.0, 0.3333, 0.2648], ["O", 0.3615, 0.7476, 0.7091], ["O", 0.7696, 0.9881, 0.7924], ["O", 0.5599, 0.8653, 0.7523], ["Zr", 0.5, 0.6968, 0.6824], ["N", 0.985, 0.6978, 0.9083], ["N", 0.4797, 0.6838, 0.9096], ["Zr", 0.0694, 0.9274, 0.6993], ["Zr", 0.4889, 0.1403, 0.9295], ["N", 0.8431, 0.4075, 0.7229], ["Zr", 0.1568, 0.6506, 0.6851], ["Zr", 0.8366, 0.0104, 0.6811], ["N", 0.6557, 0.8467, 0.9571], ["Zr", 0.8248, 0.0144, 0.9351], ["Zr", 0.4618, 0.4408, 0.749], ["N", 0.6766, 0.5495, 0.9011], ["O", 0.3476, 0.2513, 0.7739], ["O", 0.1427, 0.844, 0.9586], ["Zr", 0.6409, 0.6641, 0.9352], ["Zr", 0.4852, 0.9536, 0.7198], ["Zr", 0.5744, 0.3741, 0.8744], ["N", 0.4723, 0.9792, 0.6622], ["O", 0.6777, 0.3677, 0.7695], ["O", 0.4007, 0.5367, 0.7804], ["P", 0.7763, 0.6738, 0.773], ["O", 0.451, 0.0381, 0.8023], ["Zr", 0.9391, 0.2069, 0.8194], ["O", 0.9398, 0.1854, 0.9066], ["N", 0.9219, 0.3469, 0.7836], ["O", 0.119, 0.9562, 0.7452], ["O", 0.8128, 0.6585, 0.9566], ["O", 0.4236, 0.5641, 0.721], ["Zr", 0.6475, 0.8958, 0.8262], ["O", 0.0653, 0.1551, 0.7961], ["P", 0.757, 0.4582, 0.7426], ["O", 0.3267, 0.5851, 0.8629], ["O", 0.6513, 0.9142, 0.7046], ["O", 0.6666, 0.0177, 0.9099], ["O", 0.387, 0.366, 0.8383], ["O", 0.9714, 0.9621, 0.6582], ["O", 0.1238, 0.4624, 0.703], ["O", 0.1555, 0.3111, 0.6553], ["O", 0.9713, 0.9878, 0.9598], ["O", 0.8597, 0.1845, 0.9605], ["O", 0.7667, 0.5222, 0.8514], ["O", 0.982, 0.7864, 0.8383], ["Zr", 0.3409, 0.3323, 0.9395], ["Zr", 0.0966, 0.764, 0.7599], ["P", 0.0811, 0.7334, 0.8285], ["N", 0.9916, 0.6003, 0.8037], ["O", 0.9185, 0.4055, 0.8997], ["N", 0.4959, 0.4978, 0.9584], ["Zr", 0.0803, 0.4906, 0.8649], ["O", 0.7988, 0.1026, 0.6502], ["P", 0.345, 0.0045, 0.6695], ["O", 0.8732, 0.8775, 0.7126], ["N", 0.1735, 0.3311, 0.9573], ["O", 0.1128, 0.0442, 0.901], ["O", 0.6351, 0.4486, 0.7227], ["O", 0.6506, 0.6655, 0.7553], ["O", 0.62, 0.1676, 0.716], ["N", 0.1338, 0.6798, 0.8543], ["Zr", 0.3877, 0.1843, 0.8132], ["Zr", 0.0202, 0.8812, 0.9288], ["O", 0.8764, 0.8301, 0.7764], ["O", 0.3797, 0.9414, 0.9137], ["Zr", 0.7802, 0.1935, 0.8835], ["O", 0.3941, 0.2414, 0.9004], ["N", 0.8584, 0.6177, 0.7519], ["O", 0.0851, 0.7435, 0.7134], ["O", 0.6695, 0.8129, 0.6565], ["P", 0.3554, 0.88, 0.7949], ["O", 0.1834, 0.3379, 0.7429], ["Zr", 0.1268, 0.1415, 0.7572], ["O", 0.5277, 0.0316, 0.9612], ["Zr", 0.8088, 0.4862, 0.9264], ["N", 0.4189, 0.7812, 0.8053], ["N", 0.374, 0.16, 0.6578], ["O", 0.0192, 0.5567, 0.6548], ["Zr", 0.8201, 0.7125, 0.8708], ["N", 0.1416, 0.4649, 0.8164], ["O", 0.3222, 0.7222, 0.9597], ["P", 0.7549, 0.277, 0.7004], ["N", 0.4914, 0.4947, 0.6631], ["O", 0.6669, 0.3339, 0.9556], ["O", 0.5782, 0.2865, 0.8309], ["O", 0.3783, 0.3076, 0.7137], ["N", 0.1369, 0.5713, 0.7611], ["Zr", 0.209, 0.1967, 0.8725], ["N", 0.1894, 0.5437, 0.9084], ["Zr", 0.2253, 0.3462, 0.6945], ["Zr", 0.0248, 0.3532, 0.9365], ["O", 0.8279, 0.8444, 0.909], ["O", 0.7058, 0.3237, 0.6729], ["O", 0.1081, 0.1327, 0.7039], ["O", 0.883, 0.3539, 0.8428], ["O", 0.3324, 0.6549, 0.6571], ["O", 0.3195, 0.4136, 0.8977], ["Zr", 0.1413, 0.6861, 0.9329], ["N", 0.1957, 0.8438, 0.8045], ["O", 0.3551, 0.17, 0.9583], ["O", 0.6987, 0.7672, 0.8464], ["O", 0.8599, 0.2241, 0.6987], ["N", 0.9941, 0.5128, 0.9556], ["Zr", 0.9952, 0.3411, 0.7392], ["N", 0.6459, 0.2684, 0.897], ["O", 0.9207, 0.1184, 0.7438], ["N", 0.1885, 0.8739, 0.6602], ["O", 0.2441, 0.0904, 0.8422], ["N", 0.7593, 0.079, 0.8459], ["N", 0.3284, 0.8613, 0.7586], ["P", 0.0574, 0.5002, 0.792], ["Zr", 0.516, 0.3398, 0.6818], ["Zr", 0.368, 0.6822, 0.7566], ["O", 0.0834, 0.2634, 0.8545], ["Zr", 0.341, 0.5112, 0.823], ["O", 0.3315, 0.0082, 0.704], ["Zr", 0.7754, 0.4246, 0.8147], ["Zr", 0.4889, 0.858, 0.9337], ["O", 0.7192, 0.5835, 0.8001], ["Zr", 0.7647, 0.9135, 0.7501], ["P", 0.3375, 0.5654, 0.8974]]}, "structure_after_r2scan": {"lattice_angstrom": [[9.567, 5.524, 0.0], [-9.567, 5.524, 0.0], [0.0, 0.0, 45.508]], "sites_fractional": [["Ga", 0.0055, 0.5036, 0.6177], ["Ga", 0.1705, 0.8363, 0.6194], ["Ga", 0.0, 0.9956, 0.6191], ["Ga", 0.1656, 0.3289, 0.6174], ["Ga", 0.333, 0.6644, 0.6168], ["Ga", 0.3352, 0.1624, 0.618], ["Ga", 0.4944, 0.498, 0.6211], ["Ga", 0.6694, 0.8319, 0.6157], ["Ga", 0.4998, 0.9944, 0.621], ["Ga", 0.6656, 0.327, 0.6111], ["Ga", 0.8328, 0.6651, 0.61], ["Ga", 0.8352, 0.1631, 0.6142], ["N", 0.17, 0.6703, 0.6027], ["N", 0.3368, 0.9985, 0.6024], ["N", 0.1668, 0.161, 0.6036], ["N", 0.3329, 0.4971, 0.6031], ["N", 0.502, 0.8318, 0.6033], ["N", 0.5012, 0.3353, 0.6036], ["N", 0.6627, 0.6595, 0.6028], ["N", 0.8369, 0.9944, 0.6012], ["N", 0.6641, 0.1609, 0.6025], ["N", 0.8334, 0.4965, 0.6027], ["N", 0.0016, 0.8305, 0.6031], ["N", 0.001, 0.3353, 0.6029], ["Ga", 0.1682, 0.6686, 0.5601], ["Ga", 0.3342, 0.9997, 0.5604], ["Ga", 0.1666, 0.1655, 0.5605], ["Ga", 0.3332, 0.4998, 0.5602], ["Ga", 0.4996, 0.8338, 0.5603], ["Ga", 0.4981, 0.3338, 0.5598], ["Ga", 0.6639, 0.6654, 0.5593], ["Ga", 0.8345, 0.9986, 0.5592], ["Ga", 0.6649, 0.1633, 0.5592], ["Ga", 0.8346, 0.4992, 0.5584], ["Ga", 0.0031, 0.8358, 0.5595], ["Ga", 0.0011, 0.3342, 0.5599], ["N", 0.0, 0.5, 0.5454], ["N", 0.1667, 0.8333, 0.5454], ["N", 0.0, 0.0, 0.5454], ["N", 0.1667, 0.3333, 0.5454], ["N", 0.3333, 0.6667, 0.5454], ["N", 0.3333, 0.1667, 0.5454], ["N", 0.5, 0.5, 0.5454], ["N", 0.6667, 0.8333, 0.5454], ["N", 0.5, 0.0, 0.5454], ["N", 0.6667, 0.3333, 0.5454], ["N", 0.8333, 0.6667, 0.5454], ["N", 0.8333, 0.1667, 0.5454], ["Ga", 0.0, 0.5, 0.5024], ["Ga", 0.1667, 0.8333, 0.5024], ["Ga", 0.0, 0.0, 0.5024], ["Ga", 0.1667, 0.3333, 0.5024], ["Ga", 0.3333, 0.6667, 0.5024], ["Ga", 0.3333, 0.1667, 0.5024], ["Ga", 0.5, 0.5, 0.5024], ["Ga", 0.6667, 0.8333, 0.5024], ["Ga", 0.5, 0.0, 0.5024], ["Ga", 0.6667, 0.3333, 0.5024], ["Ga", 0.8333, 0.6667, 0.5024], ["Ga", 0.8333, 0.1667, 0.5024], ["N", 0.1667, 0.6667, 0.4883], ["N", 0.3333, 1.0, 0.4883], ["N", 0.1667, 0.1667, 0.4883], ["N", 0.3333, 0.5, 0.4883], ["N", 0.5, 0.8333, 0.4883], ["N", 0.5, 0.3333, 0.4883], ["N", 0.6667, 0.6667, 0.4883], ["N", 0.8333, 1.0, 0.4883], ["N", 0.6667, 0.1667, 0.4883], ["N", 0.8333, 0.5, 0.4883], ["N", 0.0, 0.8333, 0.4883], ["N", 1.0, 0.3333, 0.4883], ["Ga", 0.1667, 0.6667, 0.4453], ["Ga", 0.3333, 1.0, 0.4453], ["Ga", 0.1667, 0.1667, 0.4453], ["Ga", 0.3333, 0.5, 0.4453], ["Ga", 0.5, 0.8333, 0.4453], ["Ga", 0.5, 0.3333, 0.4453], ["Ga", 0.6667, 0.6667, 0.4453], ["Ga", 0.8333, 1.0, 0.4453], ["Ga", 0.6667, 0.1667, 0.4453], ["Ga", 0.8333, 0.5, 0.4453], ["Ga", 0.0, 0.8333, 0.4453], ["Ga", 1.0, 0.3333, 0.4453], ["N", 0.0, 0.5, 0.4313], ["N", 0.1667, 0.8333, 0.4313], ["N", 0.0, 0.0, 0.4313], ["N", 0.1667, 0.3333, 0.4313], ["N", 0.3333, 0.6667, 0.4313], ["N", 0.3333, 0.1667, 0.4313], ["N", 0.5, 0.5, 0.4313], ["N", 0.6667, 0.8333, 0.4313], ["N", 0.5, 0.0, 0.4313], ["N", 0.6667, 0.3333, 0.4313], ["N", 0.8333, 0.6667, 0.4313], ["N", 0.8333, 0.1667, 0.4313], ["Ga", 0.0, 0.5, 0.3883], ["Ga", 0.1667, 0.8333, 0.3883], ["Ga", 0.0, 0.0, 0.3883], ["Ga", 0.1667, 0.3333, 0.3883], ["Ga", 0.3333, 0.6667, 0.3883], ["Ga", 0.3333, 0.1667, 0.3883], ["Ga", 0.5, 0.5, 0.3883], ["Ga", 0.6667, 0.8333, 0.3883], ["Ga", 0.5, 0.0, 0.3883], ["Ga", 0.6667, 0.3333, 0.3883], ["Ga", 0.8333, 0.6667, 0.3883], ["Ga", 0.8333, 0.1667, 0.3883], ["N", 0.1667, 0.6667, 0.3742], ["N", 0.3333, 1.0, 0.3742], ["N", 0.1667, 0.1667, 0.3742], ["N", 0.3333, 0.5, 0.3742], ["N", 0.5, 0.8333, 0.3742], ["N", 0.5, 0.3333, 0.3742], ["N", 0.6667, 0.6667, 0.3742], ["N", 0.8333, 1.0, 0.3742], ["N", 0.6667, 0.1667, 0.3742], ["N", 0.8333, 0.5, 0.3742], ["N", 0.0, 0.8333, 0.3742], ["N", 1.0, 0.3333, 0.3742], ["H", 0.3333, 1.0, 0.3518], ["H", 0.1667, 0.1667, 0.3518], ["H", 0.3333, 0.5, 0.3518], ["H", 0.5, 0.8333, 0.3518], ["H", 0.6667, 0.6667, 0.3518], ["H", 0.6667, 0.1667, 0.3518], ["H", 0.8333, 0.5, 0.3518], ["H", 0.0, 0.8333, 0.3518], ["H", 1.0, 0.3333, 0.3518], ["Ga", 0.9985, 0.5035, 0.9978], ["Ga", 0.1639, 0.8352, 0.0003], ["Ga", 0.9962, 0.0013, 0.001], ["Ga", 0.1684, 0.3357, 0.9994], ["Ga", 0.3313, 0.6726, 0.9992], ["Ga", 0.3363, 0.1655, 0.0009], ["Ga", 0.4993, 0.5026, 0.0001], ["Ga", 0.6642, 0.8363, 0.9986], ["Ga", 0.5036, 0.0037, 0.0012], ["Ga", 0.6662, 0.3355, 0.9977], ["Ga", 0.8298, 0.6671, 0.9983], ["Ga", 0.8354, 0.1718, 0.0007], ["N", 0.1635, 0.6685, 0.0138], ["N", 0.3329, 0.9987, 0.0141], ["N", 0.1678, 0.1664, 0.0137], ["N", 0.3329, 0.5058, 0.0137], ["N", 0.4992, 0.835, 0.0143], ["N", 0.501, 0.3347, 0.0141], ["N", 0.6668, 0.6707, 0.0136], ["N", 0.8303, 0.0024, 0.0144], ["N", 0.6694, 0.1727, 0.0141], ["N", 0.8317, 0.502, 0.0128], ["N", 0.9963, 0.8334, 0.0138], ["N", 0.0026, 0.339, 0.0138], ["Ga", 0.166, 0.6663, 0.0566], ["Ga", 0.3331, 0.9996, 0.0571], ["Ga", 0.1669, 0.1669, 0.0568], ["Ga", 0.3333, 0.5012, 0.0566], ["Ga", 0.5, 0.8331, 0.0569], ["Ga", 0.501, 0.3339, 0.0567], ["Ga", 0.6672, 0.6676, 0.0565], ["Ga", 0.8322, 1.0, 0.057], ["Ga", 0.6675, 0.1683, 0.0569], ["Ga", 0.8331, 0.5002, 0.056], ["Ga", 0.9989, 0.8326, 0.0567], ["Ga", 0.0007, 0.3348, 0.0566], ["N", 0.0, 0.5, 0.0711], ["N", 0.1667, 0.8333, 0.0711], ["N", 0.0, 0.0, 0.0711], ["N", 0.1667, 0.3333, 0.0711], ["N", 0.3333, 0.6667, 0.0711], ["N", 0.3333, 0.1667, 0.0711], ["N", 0.5, 0.5, 0.0711], ["N", 0.6667, 0.8333, 0.0711], ["N", 0.5, 0.0, 0.0711], ["N", 0.6667, 0.3333, 0.0711], ["N", 0.8333, 0.6667, 0.0711], ["N", 0.8333, 0.1667, 0.0711], ["Ga", 0.0, 0.5, 0.1141], ["Ga", 0.1667, 0.8333, 0.1141], ["Ga", 0.0, 0.0, 0.1141], ["Ga", 0.1667, 0.3333, 0.1141], ["Ga", 0.3333, 0.6667, 0.1141], ["Ga", 0.3333, 0.1667, 0.1141], ["Ga", 0.5, 0.5, 0.1141], ["Ga", 0.6667, 0.8333, 0.1141], ["Ga", 0.5, 0.0, 0.1141], ["Ga", 0.6667, 0.3333, 0.1141], ["Ga", 0.8333, 0.6667, 0.1141], ["Ga", 0.8333, 0.1667, 0.1141], ["N", 0.1667, 0.6667, 0.1282], ["N", 0.3333, 1.0, 0.1282], ["N", 0.1667, 0.1667, 0.1282], ["N", 0.3333, 0.5, 0.1282], ["N", 0.5, 0.8333, 0.1282], ["N", 0.5, 0.3333, 0.1282], ["N", 0.6667, 0.6667, 0.1282], ["N", 0.8333, 1.0, 0.1282], ["N", 0.6667, 0.1667, 0.1282], ["N", 0.8333, 0.5, 0.1282], ["N", 0.0, 0.8333, 0.1282], ["N", 1.0, 0.3333, 0.1282], ["Ga", 0.1667, 0.6667, 0.1712], ["Ga", 0.3333, 1.0, 0.1712], ["Ga", 0.1667, 0.1667, 0.1712], ["Ga", 0.3333, 0.5, 0.1712], ["Ga", 0.5, 0.8333, 0.1712], ["Ga", 0.5, 0.3333, 0.1712], ["Ga", 0.6667, 0.6667, 0.1712], ["Ga", 0.8333, 1.0, 0.1712], ["Ga", 0.6667, 0.1667, 0.1712], ["Ga", 0.8333, 0.5, 0.1712], ["Ga", 0.0, 0.8333, 0.1712], ["Ga", 1.0, 0.3333, 0.1712], ["N", 0.0, 0.5, 0.1853], ["N", 0.1667, 0.8333, 0.1853], ["N", 0.0, 0.0, 0.1853], ["N", 0.1667, 0.3333, 0.1853], ["N", 0.3333, 0.6667, 0.1853], ["N", 0.3333, 0.1667, 0.1853], ["N", 0.5, 0.5, 0.1853], ["N", 0.6667, 0.8333, 0.1853], ["N", 0.5, 0.0, 0.1853], ["N", 0.6667, 0.3333, 0.1853], ["N", 0.8333, 0.6667, 0.1853], ["N", 0.8333, 0.1667, 0.1853], ["Ga", 0.0, 0.5, 0.2283], ["Ga", 0.1667, 0.8333, 0.2283], ["Ga", 0.0, 0.0, 0.2283], ["Ga", 0.1667, 0.3333, 0.2283], ["Ga", 0.3333, 0.6667, 0.2283], ["Ga", 0.3333, 0.1667, 0.2283], ["Ga", 0.5, 0.5, 0.2283], ["Ga", 0.6667, 0.8333, 0.2283], ["Ga", 0.5, 0.0, 0.2283], ["Ga", 0.6667, 0.3333, 0.2283], ["Ga", 0.8333, 0.6667, 0.2283], ["Ga", 0.8333, 0.1667, 0.2283], ["N", 0.1667, 0.6667, 0.2423], ["N", 0.3333, 1.0, 0.2423], ["N", 0.1667, 0.1667, 0.2423], ["N", 0.3333, 0.5, 0.2423], ["N", 0.5, 0.8333, 0.2423], ["N", 0.5, 0.3333, 0.2423], ["N", 0.6667, 0.6667, 0.2423], ["N", 0.8333, 1.0, 0.2423], ["N", 0.6667, 0.1667, 0.2423], ["N", 0.8333, 0.5, 0.2423], ["N", 0.0, 0.8333, 0.2423], ["N", 1.0, 0.3333, 0.2423], ["H", 0.3333, 1.0, 0.2648], ["H", 0.1667, 0.1667, 0.2648], ["H", 0.3333, 0.5, 0.2648], ["H", 0.5, 0.8333, 0.2648], ["H", 0.6667, 0.6667, 0.2648], ["H", 0.6667, 0.1667, 0.2648], ["H", 0.8333, 0.5, 0.2648], ["H", 0.0, 0.8333, 0.2648], ["H", 1.0, 0.3333, 0.2648], ["O", 0.357, 0.7407, 0.7104], ["O", 0.7886, 0.0005, 0.7952], ["O", 0.5744, 0.87, 0.7526], ["Zr", 0.494, 0.6934, 0.6844], ["N", 0.9859, 0.6937, 0.9087], ["N", 0.4778, 0.6751, 0.9065], ["Zr", 0.0765, 0.9317, 0.7003], ["Zr", 0.4892, 0.1316, 0.9297], ["N", 0.8384, 0.405, 0.7241], ["Zr", 0.1551, 0.647, 0.6864], ["Zr", 0.8153, 0.9882, 0.6795], ["N", 0.6527, 0.8408, 0.9564], ["Zr", 0.8242, 0.0099, 0.9342], ["Zr", 0.4761, 0.4422, 0.7521], ["N", 0.6786, 0.5453, 0.9012], ["O", 0.3499, 0.252, 0.7776], ["O", 0.14, 0.8339, 0.9594], ["Zr", 0.638, 0.6575, 0.9342], ["Zr", 0.4801, 0.9474, 0.7206], ["Zr", 0.574, 0.3717, 0.8744], ["N", 0.4701, 0.9785, 0.6621], ["O", 0.6459, 0.3893, 0.7632], ["O", 0.3899, 0.5173, 0.7832], ["P", 0.7834, 0.6756, 0.7755], ["O", 0.4706, 0.0459, 0.801], ["Zr", 0.9297, 0.2068, 0.8192], ["O", 0.9401, 0.1817, 0.9058], ["N", 0.9134, 0.3562, 0.7839], ["O", 0.1192, 0.9568, 0.747], ["O", 0.8148, 0.6614, 0.9568], ["O", 0.437, 0.5697, 0.7228], ["Zr", 0.6513, 0.8907, 0.8278], ["O", 0.1094, 0.2144, 0.7974], ["P", 0.7574, 0.4757, 0.7389], ["O", 0.3128, 0.5429, 0.8596], ["O", 0.631, 0.8995, 0.7021], ["O", 0.6635, 0.0188, 0.9105], ["O", 0.3899, 0.3374, 0.8432], ["O", 0.9711, 0.9603, 0.6593], ["O", 0.124, 0.4606, 0.7033], ["O", 0.1599, 0.312, 0.6566], ["O", 0.965, 0.9826, 0.9607], ["O", 0.8637, 0.1815, 0.9601], ["O", 0.7779, 0.5181, 0.8533], ["O", 0.9947, 0.7938, 0.8397], ["Zr", 0.3433, 0.3273, 0.9403], ["Zr", 0.1041, 0.7668, 0.7611], ["P", 0.0961, 0.7452, 0.8292], ["N", 0.0019, 0.6144, 0.8042], ["O", 0.9214, 0.4049, 0.9002], ["N", 0.4981, 0.4954, 0.9589], ["Zr", 0.0876, 0.5002, 0.864], ["O", 0.8099, 0.1143, 0.6518], ["P", 0.3442, 0.0049, 0.6695], ["O", 0.8775, 0.8944, 0.7146], ["N", 0.176, 0.3266, 0.958], ["O", 0.1127, 0.0392, 0.905], ["O", 0.6612, 0.489, 0.7157], ["O", 0.6537, 0.6666, 0.7595], ["O", 0.6137, 0.1636, 0.7184], ["N", 0.1512, 0.6932, 0.8549], ["Zr", 0.3888, 0.1676, 0.8154], ["Zr", 0.0135, 0.8692, 0.931], ["O", 0.8802, 0.8323, 0.7796], ["O", 0.3712, 0.9293, 0.9149], ["Zr", 0.7814, 0.1961, 0.8838], ["O", 0.396, 0.2302, 0.9017], ["N", 0.8651, 0.6237, 0.7532], ["O", 0.0868, 0.745, 0.7141], ["O", 0.6682, 0.8062, 0.6559], ["P", 0.3695, 0.8888, 0.7944], ["O", 0.1891, 0.3419, 0.742], ["Zr", 0.1394, 0.1509, 0.7572], ["O", 0.5259, 0.0228, 0.9613], ["Zr", 0.8082, 0.4777, 0.9262], ["N", 0.4334, 0.793, 0.8044], ["N", 0.3745, 0.1619, 0.6587], ["O", 0.0165, 0.5565, 0.6556], ["Zr", 0.8299, 0.7114, 0.8717], ["N", 0.1295, 0.4684, 0.8175], ["O", 0.3239, 0.7164, 0.9593], ["P", 0.7496, 0.2697, 0.7027], ["N", 0.4849, 0.4923, 0.6636], ["O", 0.6708, 0.3333, 0.9565], ["O", 0.5872, 0.2852, 0.8303], ["O", 0.3956, 0.3142, 0.7158], ["N", 0.1413, 0.5722, 0.7617], ["Zr", 0.2131, 0.1797, 0.8749], ["N", 0.1929, 0.5379, 0.9068], ["Zr", 0.2347, 0.3481, 0.6957], ["Zr", 0.0298, 0.3494, 0.9358], ["O", 0.8278, 0.8404, 0.9094], ["O", 0.7032, 0.3131, 0.6743], ["O", 0.1317, 0.1372, 0.7066], ["O", 0.8819, 0.3467, 0.844], ["O", 0.3285, 0.6539, 0.6578], ["O", 0.3199, 0.4004, 0.899], ["Zr", 0.1456, 0.6832, 0.9318], ["N", 0.2112, 0.8579, 0.8048], ["O", 0.3608, 0.1675, 0.9595], ["O", 0.7164, 0.7753, 0.8479], ["O", 0.8506, 0.2115, 0.703], ["N", 0.9985, 0.5085, 0.9553], ["Zr", 0.9974, 0.3447, 0.7402], ["N", 0.6474, 0.2684, 0.8981], ["O", 0.9371, 0.1273, 0.7487], ["N", 0.1867, 0.8755, 0.6607], ["O", 0.2481, 0.0708, 0.8451], ["N", 0.7591, 0.0758, 0.8468], ["N", 0.3363, 0.8632, 0.7586], ["P", 0.0559, 0.5066, 0.7921], ["Zr", 0.5217, 0.3455, 0.682], ["Zr", 0.3788, 0.682, 0.7609], ["O", 0.0994, 0.2563, 0.8516], ["Zr", 0.2702, 0.4019, 0.8201], ["O", 0.3285, 0.0054, 0.704], ["Zr", 0.7796, 0.4275, 0.8157], ["Zr", 0.4873, 0.8479, 0.932], ["O", 0.7318, 0.5864, 0.8029], ["Zr", 0.7773, 0.9209, 0.7536], ["P", 0.3368, 0.5508, 0.8941]]}, "definitions": "The barrier for holes is the channel's valence edge less the insulator's, and that for electrons is the insulator's conduction edge less the channel's. By our own rule, the glass's valence edge passes over one filled level for every 20 anions, which in oxides usually puts it 0.2 to 0.7 eV under the highest, and with nitrogen can put it further. Its conduction edge passes over up to as many empty levels that are spread over fewer than ten atoms.", "run_times": ["r²SCAN and HSE06 on the channel's crystal (4 atoms): 11 s on 16 vCPUs (Intel Xeon).", "melt, quench and vibrations of the glass with PET-MAD, 6 runs (99 atoms): 2,165 to 2,662 s each on 4 vCPUs (AMD EPYC).", "r²SCAN relaxation of the glass in the DFT code, 6 runs (99 atoms): 220 to 356 s each on 16 vCPUs (AMD EPYC, Intel Xeon).", "levels of the glass in the DFT code, once with HSE06 and twice with dielectric-dependent PBE0, 6 runs (99 atoms): 298 to 608 s each on 16 vCPUs (Intel Xeon).", "melt and quench of the insulator on the channel with PET-MAD, 10 runs (289 atoms): 1,071 to 1,957 s each on 16 vCPUs (AMD EPYC).", "r²SCAN relaxation of the stack in the DFT code, 10 runs (379 atoms): 450 to 941 s each on 16 vCPUs (Intel Xeon)."]}